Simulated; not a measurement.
{"formula": "Co3O4", "space_group": "Fd-3m", "property": "relaxed structure and ground state", "method": {"name": "LAK", "program": "VASP 6.6.1", "in_general": "The crystal is relaxed with density functional theory in VASP, a plane-wave PAW code, using LAK, a meta-GGA functional, with spin. DFT starts from a learned potential's guess (PET-MAD or PET-OMat) where that lies near the starting structure, and from the starting structure too where the guess goes far. A few collinear magnetic orders are tried wherever a moment survives, and the relaxation keeps the starting symmetry unless such an order lowers it. All this is at 0 K, for perfectly ordered crystals, without zero-point energy, spin–orbit coupling, a Hubbard U or long-range dispersion forces. VASP gives the energies, forces and stresses, and our own optimiser moves the atoms and the cell, with the stress corrected for the finite cutoff."}, "structure": {"origin_choice": 2, "cell": {"a": 8.16}, "sites": [["Co", "8a", 0.125, 0.125, 0.125], ["Co", "16d", 0.5, 0.5, 0.5], ["O", "32e", 0.2635, 0.2635, 0.2635]], "relaxed_in": "LAK", "starting_structure": "a measured one from the Crystallography Open Database", "before_relaxation": {"space_group": "Fd-3m", "origin_choice": 2, "cell": {"a": 8.082}, "sites": [["Co", "8a", 0.125, 0.125, 0.125], ["Co", "16d", 0.5, 0.5, 0.5], ["O", "32e", 0.2627, 0.2627, 0.2627]]}}, "values": {"volume_Å3_per_atom": 9.7, "density_g_per_cm3": 5.89, "formation_energy_eV_per_atom": -1.516, "band_gap_eV": 1.46, "least_direct_gap_eV": 1.5, "magnetic_order": "antiferromagnetic", "net_spin_moment_μB_per_formula_unit": 0.0, "largest_atomic_spin_moment_μB": 2.45}, "measured": ["Measured at 301 K: a = 8.082 Å (Physics and Chemistry of Minerals 17, 168, 1990; COD 9005887). The relaxed volume is 2.9% larger. In the measured cell, the relaxed fractional coordinates put every atom within 0.02 Å of its measured place."], "notes_on_the_results": {"notes": ["Relaxed Co₃O₄: space group Fd-3m, 14 atoms in the primitive cell, 9.70 Å³ per atom, 5.89 g/cm³", "Neighbours: Co1 has 4 O at 1.96 Å [CoO₄ tetrahedron]. Co2 has 6 O at 1.94 Å [CoO₆ octahedron, angles 83 to 97°]. O has 4 Co (3 at 1.94 and 1 at 1.96 Å). The shortest Co–Co distance is 2.89 Å.", "Formation energy: −1.516 eV per atom, from ferromagnetic fcc Co (space group Fm-3m; LAK puts this form 66 meV per atom lower than hcp Co) and O₂ molecules.", "Magnetism: antiferromagnetic, with no net moment. Spins are opposed in 3/4 of the Co1–Co1 pairs at 3.53 Å. The spins form (111) layers 1.2 to 3.5 Å apart, two up and two down. The moments within atomic spheres, whose radii are about 0.4 of each atom's shortest bond and so grow with it, are Co1 ±2.45, O ±0.06 μB.", "This is the lowest state found from 11 collinear starts. On the structure relaxed from parallel spins, rougher runs with fewer k-points give the states these energies in meV per magnetic atom, by the share of Co1–Co1 pairs that are opposed: this order (3/4 at 3.53 Å), −16.7; all at 3.53 Å, −11.2; half at 3.53 Å, −3.1; 1/4 at 3.53 Å, −2.8; parallel, 0. With each relaxed and with the full k-points, this state lies 9.0 meV per magnetic atom below parallel spins. The list leaves out the state without moments, which lies at +2593. The atoms that count as magnetic here are 1/3 of the Co.", "Band gap (LAK): 1.46 eV, indirect. The least direct gap is 1.50 eV. That is in the zone of the magnetic cell, which is twice as large as the crystal's primitive cell and folds its bands."]}, "run_times": {"this_calculation": ["VASP, LAK single point, 29 runs: from 2.0 min (14 atoms, 5×5×5 k-mesh, light settings) to 26 min (14 atoms, 5×5×5 k-mesh, spin-polarised, light settings) on 4 vCPUs, summing to 4.5 h.", "VASP, LAK single point, 5 runs (28 atoms, spin-polarised): from 7.5 min (64 k-points, light settings) to 38 min (108 k-points) on 16 vCPUs, summing to 1.9 h.", "The learned potential PET-OMat, finite-difference Hessian to precondition DFT's relaxation, 4 runs: from 10 s (14 atoms) to 14 s (28 atoms) on 4 vCPUs (AMD EPYC), summing to 44 s.", "VASP, LAK relaxation, 5 runs (spin-polarised): from 8.0 min (14 atoms, 5×5×5 k-mesh, 4 steps) to 61 min (28 atoms, 25 k-points, 3 steps) on 16 vCPUs, summing to 1.8 h.", "VASP, LAK single point with band energies (28 atoms, 108 k-points, bands at 113 k-points, spin-polarised): 64 min on 16 vCPUs (Intel Xeon).", "Together these used 95 vCPU-hours."]}}